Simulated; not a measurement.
{"formula": "Hg3Se2Br2", "space_group": "C2/m", "property": "the gap in a hybrid that is tuned to an exact condition in this crystal", "method": {"name": "an optimally tuned hybrid, starting from the crystal as relaxed in r²SCAN+rVV10", "program": "Our DFT code; Quantum ESPRESSO 7.5 and the patched development version 8.0dev_s227 for the tuning; Wannier90 4.0.3", "run_in": "an optimally tuned hybrid with spin–orbit coupling", "in_general": "It is a PBE-based variant of Wing et al.'s hybrid (arXiv:2012.03278). Exact exchange has a share 1/ε∞ at long range. At short range it is tuned until removing an electron from a valence Wannier function costs its level's depth. Elements beyond Ni bring spin–orbit coupling. On 16 simple solids' measured cells, ours missed measured gaps by 0.13 eV on average, 0.4 at worst, allowing for omitted zero-point motion. Quantum ESPRESSO gives the energies, Wannier90 the function, pydefect the images' term and our DFT code the bands. Our own scripts find the share and the function's level and spread, and take spin–orbit coupling and off-mesh edges from a simpler hybrid.", "caveats": ["With r²SCAN's permittivity in place of a hybrid's, this version's gaps lay 0.1 eV under the published method's on average in 16 solids, and 0.3 eV under at most."]}, "notes": ["The crystal as relaxed in r²SCAN+rVV10 was calculated, with no atom moved, in a hybrid based on PBE whose share of exact exchange changes smoothly with the distance between electrons, from one value to another, and is half-way at 1.3 Å. That distance, set by a range parameter of 0.2 per bohr, is held fixed. Quantum ESPRESSO and Wannier90 tuned the share, and our DFT code gave the bands.", "None of the solids behind this hybrid's stated error has an element beyond Ba, so its error here may be larger."], "caution": "Some of these results are doubtful; see the notes after them.", "values": {"band_gap_by_the_optimally_tuned_hybrid_in_eV": 3.0, "excess_of_the_least_direct_gap_over_the_band_gap_by_the_optimally_tuned_hybrid_in_eV": 0.14, "tuned_share_of_exact_exchange_at_short_range_in_%": 38.8, "spread_of_the_Wannier_function_that_it's_tuned_on_in_Å²": 2.51}, "structure": {"cell": {"a": 17.515, "b": 9.339, "c": 9.889, "beta": 90.53}, "sites": [["Hg", "4e", 0.25, 0.25, 0], ["Hg", "4g", 0, 0.2382, 0], ["Hg", "4i", 0.2262, 0, 0.2842], ["Hg", "4i", 0.4723, 0, 0.7263], ["Hg", "8j", 0.1231, 0.224, 0.7044], ["Se", "8j", 0.0202, 0.232, 0.2535], ["Se", "8j", 0.2334, 0.268, 0.2538], ["Br", "4i", 0.1173, 0, 0.5057], ["Br", "4i", 0.1272, 0, 0.9764], ["Br", "4i", 0.3762, 0, 0.4718], ["Br", "4i", 0.3768, 0, 0.0259]], "relaxed_in": "r²SCAN+rVV10", "starting_structure": "a measured one from the Crystallography Open Database"}, "notes_on_the_results": {"notes": ["At long range the share is 16.9%, the inverse of the electronic permittivity, which by perturbation theory in r²SCAN is 5.90, the mean of the principal values 5.86, 5.89 and 5.96.", "The share at short range was tuned on a Wannier function of the topmost isolated valence bands (12 per formula unit). Of the functions nearest to Br, which make up 59% of the levels near the valence top, it had the highest mean level in a first trial. Its centre is at Br, and its spread is 2.51 Å². The functions nearest to Se make up 41%, and tuning on one of them could move the gap by a few tenths of an eV or more.", "In exact theory, taking an electron out of the highest filled level costs just that level's depth. A solid's bands are too spread out to show whether a hybrid obeys this, so it is asked of the function. In a cell of 56 atoms, with 0.29 eV added for the hole's periodic images, taking the electron out cost 0.24 eV more than the depth at a share of 27%, and within 0.01 eV of the depth at a share of 39%. A straight line through those gives the tuned share, 38.8%. An error of a tenth in the images' term would move that by 1.4 points.", "Band gap in the tuned hybrid, with spin–orbit coupling: 3.00 eV, indirect, from the zone-boundary point k = (1, 0, 0) to Γ. The least direct gap is 3.15 eV, at Γ. Without the coupling the band gap is 3.06 eV. The change that the coupling makes was found on a coarser k-mesh. Here k is in the reciprocal axes of the conventional cell."]}, "run_times": {"this_calculation": ["Our DFT code, r²SCAN DFPT permittivity and Born charges with their ground state (28 atoms, 3×3×3 k-mesh, further k-points of its own for the field's response): 5.5 min on 16 vCPUs (Intel Xeon).", "pydefect, image-charge correction: 2 s on 4 vCPUs (AMD EPYC).", "Our DFT code, PBE-based global hybrid single point with band energies, 2 runs (28 atoms, bands at 5 k-points): 3.5 min (9 k-points) and 6.1 min (15 k-points) on 32 vCPUs (AMD EPYC).", "Our DFT code, range-separated hybrid single point, 2 runs (28 atoms): 2.4 min (9 k-points) and 4.0 min (15 k-points) on 32 vCPUs (AMD EPYC).", "Our DFT code, r²SCAN+SOC single point with band energies (28 atoms, 9 k-points, with a search for the band edges over many further k-points): 39 s on 16 vCPUs (AMD EPYC).", "Our DFT code, PBE-based global hybrid+SOC single point with band energies (28 atoms, 9 k-points, bands at 1 k-point): 41 min on 32 vCPUs (AMD EPYC)."]}}